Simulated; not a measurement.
{"formula": "TiFeRh2", "space_group": "P4/mmm", "property": "Bader charges", "method": {"name": "r²SCAN, with Bader's analysis of the density", "program": "our DFT code", "known_error": "In our tests on over 100 crystals, our DFT code's and VASP's mean charges of an element differed by 0.01 e in the median, and by about 0.3 e at most, in perchlorates, where our DFT code's match a calculation with all the electrons."}, "notes": ["A Bader charge is not an oxidation state: in a salt it's usually smaller, and in an alloy it also counts how the atoms share the space.", "Our own script averages the atoms' charges, and gives any maximum of the density on a bond between two like atoms of a non-metal or metalloid to those atoms.", "Electrons between the atoms, as in an electride, count as an atom's unless the density has a maximum there.", "The remaining notes are on the crystal's structure and ground state.", "r²SCAN puts the magnetic metals Cr, Fe and Co too low in energy beside many of their compounds, so one that has been made can seem unstable, most of all where that element is among its competing phases.", "r²SCAN can give a metal moments that are too large, or that the real one lacks, and can choose the wrong order."], "values": {"mean_charges_e": {"Ti": 1.51, "Fe": 0.44, "Rh": -0.98}, "mean_basin_volumes_Å3": {"Ti": 9.0, "Fe": 11.1, "Rh": 17.5}}, "structure": {"cell": {"a": 4.025, "c": 3.4}, "sites": [["Ti", "1a", 0, 0, 0], ["Fe", "1c", 0.5, 0.5, 0], ["Rh", "2e", 0, 0.5, 0.5]], "relaxed_in": "r²SCAN", "starting_structure": "a calculated one from the Alexandria database"}, "ground_state": {"method": "r²SCAN", "program": "our DFT code", "energy_above_hull_meV_per_atom": 46, "magnetic_order": "antiferromagnetic"}, "run_times": {"this_property": ["Our DFT code, r²SCAN single point with Bader charges (8 atoms, 1,872 k-points, spin-polarised): 41 s on 16 vCPUs (AMD EPYC)."]}}